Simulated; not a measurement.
{"formula": "ZnSn2F6", "space_group": "C2/m", "property": "Mössbauer parameters", "of": {"nucleus": "119Sn"}, "method": {"name": "r²SCAN+rVV10", "program": "dft", "known_error": "In our tests its isomer shifts missed 27 measured ones by 0.12 mm/s on average, and its splittings were typically a quarter off, and too large for tin(II)."}, "notes": ["The parameters are for atoms at rest. Velocities are for the γ ray of 23.87 keV. The splitting has the sign of eQVzz, for the excited level's tabulated quadrupole moment Q of −132 mb (Stone, IAEA, INDC(NDS)-0833, 2021).", "The isomer shift is against CaSnO₃ or SnO₂, from the density at the nucleus by a straight line that is fitted to the measured shifts of 27 sites. How well it ranks similar crystals hasn't been tested.", "Spin–orbit coupling is left out, which can move the gradients at and beside Sn. In our tests it moved some heavy elements' by next to nothing, and Bi's in Bi₂Se₃ by over half.", "The remaining notes are on the crystal's structure and ground state.", "The gap of a halide in r²SCAN+rVV10 is typically 25 to 35% too narrow, by our tests."], "structure": {"cell": {"a": 9.542, "b": 3.394, "c": 8.16, "beta": 102.99}, "sites": [["Zn", "2a", 0, 0, 0], ["Sn", "4i", 0.2133, 0, 0.6952], ["F", "4i", 0.1254, 0, 0.2323], ["F", "4i", 0.3522, 0, 0.5163], ["F", "4i", 0.3814, 0, 0.0386]], "relaxed_in": "r²SCAN+rVV10", "starting_structure": "a calculated one from the Alexandria database"}, "values": {"sites": {"Sn": {"isomer_shift_mm_per_s": 3.94, "quadrupole_splitting_mm_per_s": 1.3, "Vzz_1e21_V_per_m2": -15.3, "asymmetry": 0.36, "Vzz_axis": "towards a neighbouring F"}}}, "ground_state": {"method": "r²SCAN+rVV10", "program": "dft", "energy_above_hull_meV_per_atom": 104, "magnetic_order": "none"}, "notes_on_the_results": {"notes": ["By Löwdin's projections, Sn's valence shell holds 1.80 s and 1.09 p electrons, of which the p orbital along the axis of Vzz holds 0.46 electrons, and the two across it 0.32 each on average. These counts move charge from anions to cations, so they compare only between sites with like neighbours, and to about 0.03 electron. In our tests an imbalance of under 0.2 electron followed the gradient poorly. In a few test crystals an s electron was worth about +3.6 mm/s of shift, and a p electron −0.4.", "The remaining notes are on the crystal's structure and ground state.", "Another structure of this formula, one from Alexandria in space group P2_1/c, lies 67 meV per atom below the crystal."]}, "run_times": {"this_property": ["r²SCAN+rVV10 single point with electric field gradients (9 atoms, 384 k-points): 8 s on 16 vCPUs (AMD EPYC).", "r²SCAN+rVV10 single point (9 atoms, 384 k-points): 7 s on 16 vCPUs (Intel Xeon).", "Together these used 4.0 vCPU-minutes."]}}